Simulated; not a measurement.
{"formula": "Nd2O2Se", "space_group": "P-3m1", "property": "pair of antisites", "of": {"defect": "O and Se on each other's sites", "charge": 0}, "method": {"name": "r²SCAN supercell, relaxed in a fixed cell", "program": "our DFT code", "known_error": "It wasn't checked against measurement; in our tests larger cells changed it by up to 0.52 eV, and may change it by more where the two atoms aren't neighbours or leave their sites."}, "notes": ["Two nearby atoms of unlike elements, from among O and Se, were exchanged in a supercell of 60 atoms that repeats every 10.7 Å, and all atoms were relaxed in the fixed cell.", "Only the neutral defect was calculated, though in a crystal with a gap a charged one may cost less.", "The remaining notes are on the crystal's structure and ground state.", "Nd is calculated as trivalent, with its 4f electrons held in the core, so their moment and levels are left out. Its PAW file is pslibrary's, regenerated with an added f projector that was set by agreement with VASP.", "The gap in r²SCAN is usually too narrow, but the 4f levels that are left out, above all Pr's and Tb's, can really lie inside a wide gap, and make the real one narrower still."], "caution": "Some of these results are doubtful; see the notes after them.", "structure": {"cell": {"a": 4.005, "c": 7.042}, "sites": [["Nd", "2d", "1/3", "2/3", 0.2885], ["O", "2d", "1/3", "2/3", 0.6255], ["Se", "1a", 0, 0, 0]], "relaxed_in": "r²SCAN", "starting_structure": "a measured one from the Crystallography Open Database"}, "values": {"energy_to_exchange_two_nearby_atoms_eV": 3.75}, "ground_state": {"method": "r²SCAN", "program": "our DFT code", "energy_above_hull_meV_per_atom": 0, "magnetic_order_without_4f_moments": "none"}, "notes_on_the_results": {"notes": ["The pair is O–Se (3.51 Å), whose exchange takes 3.75 eV.", "The mean distance to the atoms that were nearest to each site goes from 2.39 to 2.74 Å with Se on O's site (4 Nd, which end at 2.66 to 2.83 Å) and from 3.08 to 3.15 Å with O on Se's site (6 Nd, which end at 2.32 to 4.08 Å). Those atoms are each site's nearest before the swap, and needn't be so afterwards. The distances that shorten by 0.4 Å or more, to under 3.6 Å, are 3 Nd–O from 3.08 to 2.33 Å and 3 O–O from 3.51 to 2.90 Å. One O atom moves by 1.0 Å.", "The crystal's gap in r²SCAN is 2.51 eV, and the swap leaves no level deep in it, and no free electrons or holes.", "A learned potential (PET-OMat) gave DFT its first guess, and found no other low minimum by pushing the atoms around this pair, leaving aside any in which it goes back. The relaxation kept any symmetry that the pair has, which may be all that stops its atoms from going back.", "The remaining notes are on the crystal's structure and ground state.", "Learned potentials relaxed some other structures of this formula and put them higher, and DFT didn't calculate them, so one may still be lower."]}, "run_times": {"this_property": ["The learned potential PET-OMat, relaxations of a supercell with an antisite pair (60 atoms, 1 defect position): 33 s on 16 vCPUs (AMD EPYC).", "Our DFT code, r²SCAN relaxation in a fixed cell, 2 runs (60 atoms, 9 k-points, 5 steps): 38 to 46 s each on 16 vCPUs (AMD EPYC).", "Our DFT code, r²SCAN single point, 3 runs (60 atoms): from 48 s (9 k-points, spin-polarised) to 85 s (3×3×3 k-mesh) on 16 vCPUs (AMD EPYC), summing to 3.0 min.", "Our DFT code, r²SCAN single point, 2 runs (5 atoms): 6 s (108 k-points) and 8 s (324 k-points) on 4 vCPUs (AMD EPYC).", "Together these used 80 vCPU-minutes.", "Its runs, timed or not, include those on the perfect crystal."]}}